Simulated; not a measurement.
{"property": "XPS core-level shifts at a defect", "host": "hafnon, HfSiO₄", "formula": "HfSiO4", "space_group": "I4_1/amd", "defect": "N on a site of O next to Ti on a site of Hf", "symbol": "N_O–Ti_Hf(+1)", "charge": 1, "series": ["Core-level shifts of N in hafnon, HfSiO₄", "Core-level shifts of Ti in hafnon, HfSiO₄", "Core-level shifts of the host's atoms around a guest on a site of O next to Ti on a site of Hf in hafnon, HfSiO₄"], "method": "Every value is calculated by DFT, and not measured, in the plane-wave PAW program VASP 6.6.1. The cell has 180 sites, on a lattice from r²SCAN in our DFT code, with one mean-value k-point, a cutoff of 410 eV and the PAW files Hf_sv_GW, N, O, Si_GW and Ti_sv. The start is the lowest state of this charge in an earlier search of many sites, shapes and spins, in r²SCAN and HSE06. Its relaxation is in the meta-GGA r²SCAN, as a closed shell. That state's bonds, charges and core levels are used to choose at most three atoms, within 5.5 Å of the defect. On that structure, r²SCAN, the screened hybrid HSE06 and the GGA PBEsol give each one's binding energy as the difference of two total energies (ΔSCF), without and with a whole core hole. Its electron leaves the cell, the valence electrons relax, and the atoms and the other core electrons are held. The hole has no spin, and there is no spin–orbit coupling. Such an energy holds a constant of the PAW file, so only its shift is given, from a reference in the same supercell. Our own code aligns each cell with the perfect one by its far atoms' core levels, and takes out the potential of a charged defect's images, as Kumagai and Oba's point charges (Phys. Rev. B 89, 195205) in the crystal's calculated static permittivity. Bader charges are from critic2, with the smooth valence density summed in the whole density's basins, so they can differ from all-electron ones. The warm-ups start from neutral atoms' density, which in a charged cell draws a harmless warning from VASP's mixer (BRMIX).", "definitions": "A positive shift is to a higher binding energy. It's that between two peaks of one sample, with one Fermi level, in the limit of few defects. A defect that moves the Fermi level also moves all the peaks together, which isn't counted. A charged defect's own potential is counted, with no screening by free carriers or by a nearby defect of the other sign. The initial-state part is from the Kohn–Sham core level in the ground state, and the screening part is the rest, which is negative where the electrons screen the hole better than at the reference. The final state is the one that an SCF with a closed shell reached, and there are no satellites, widths or intensities. Few atoms lie beside a dilute defect, so a shift doesn't show that its peak could be seen. A small v is a vacancy.", "lab_check": "This method missed its lab check, whose mark was a mean miss of 25%. On 36 shifts of a host's atom with one or two known bonds changed, r²SCAN's mean miss was 0.63 eV, or 56% of the measured shifts' mean size (59% in HSE06 and 52% in PBEsol). Of the 34 that were measured at 0.3 eV or more, it gave 33 the right sign and 1 almost no shift, but it gave the smaller shift of Si–H in silicon the wrong sign. All are lines of O, C, Si, Ge or As, so no metal's line was checked, and none was measured at a lone defect in a bulk crystal. They are of the same bond at a surface, at an interface or in a film, where its strain, screening and charge differ. Our shift was too large in 13 of the 14 where our defect was charged (mostly O–H), and too small in 15 of the 22 where it was neutral. On 6 shifts between two forms of a guest, mostly in heavily doped or implanted samples, r²SCAN's mean miss was 2.55 eV (89%), with every sign right. Most of that miss is from two shifts in SiO₂ between forms of opposite charge, which it made about 2.5 times too large.", "known_error": "In our tests in r²SCAN, a cell about twice as large moved 35 shifts at 16 charged defects by a mean 0.02 eV (1.5% of their mean size) and at most 0.08, and 12 shifts at 6 neutral ones by a mean 0.04 eV (6%) and at most 0.15, at a deep defect in silicon. A cutoff of 600 eV with harder PAW files for the light elements moved 20 shifts by a mean 0.01 eV (0.7%). Like atoms' core levels in the perfect cells differ by up to 0.04 eV, and mostly by under 0.01, so a shift of under 0.1 eV means little. Searching 61 defects again, with three times the random moves, found a lower state at 7 of their 183 stable charges (4%).", "lines": [{"line": "N 1s", "atom": "N1", "which": "the defect's own N", "neighbours_in_r²SCAN": "1 O at 1.51 Å, 1 Si at 1.77 Å, 1 Ti at 2.16 Å and 1 Hf at 2.30 Å", "Bader_charge_in_r²SCAN_e": -1.02, "against": "the line of N_O(-1) in the same crystal", "shift_eV": {"r²SCAN": 4.55, "HSE06": 4.68, "PBEsol": 4.36}, "agreement_between_methods": "The three methods agree on the sign. They span 0.32 eV, or 7% of their mean size.", "parts_in_r²SCAN_eV": {"initial_state": 4.55, "screening": 0.0}, "alignment_and_images_included_in_r²SCAN_eV": 0.51, "reference_sites_in_r²SCAN": [{"neighbours": "1 Si at 1.64 Å and 2 Hf at 2.02 to 2.14 Å", "Bader_charge_e": -1.89}]}, {"line": "Ti 2p", "atom": "Ti2", "which": "the defect's own Ti", "neighbours_in_r²SCAN": "7 O at 1.93 to 2.47 Å and 1 N at 2.16 Å", "Bader_charge_in_r²SCAN_e": 2.32, "against": "the line of Ti_Hf(0) in the same crystal", "shift_eV": {"r²SCAN": -0.22, "HSE06": -0.31, "PBEsol": -0.18}, "agreement_between_methods": "The three methods agree on the sign. They span 0.13 eV, or 55% of their mean size.", "parts_in_r²SCAN_eV": {"initial_state": -0.25, "screening": 0.03}, "alignment_and_images_included_in_r²SCAN_eV": 0.27, "reference_sites_in_r²SCAN": [{"neighbours": "8 O at 2.04 to 2.23 Å", "Bader_charge_e": 2.4}]}, {"line": "O 1s", "atom": "O3", "which": "the O whose bonds the defect changes most, or one of several such, which is on or near a site of its own, 1.5 Å from the nearest part of the defect", "neighbours_in_r²SCAN": "1 N at 1.51 Å, 1 Si at 1.73 Å and 1 Ti at 2.05 Å", "Bader_charge_in_r²SCAN_e": -1.04, "against": "the line of O in the perfect crystal", "shift_eV": {"r²SCAN": 2.54, "HSE06": 2.62, "PBEsol": 2.51}, "agreement_between_methods": "The three methods agree on the sign. They span 0.11 eV, or 4% of their mean size.", "parts_in_r²SCAN_eV": {"initial_state": 2.98, "screening": -0.44}, "alignment_and_images_included_in_r²SCAN_eV": 0.23, "reference_sites_in_r²SCAN": [{"neighbours": "1 Si at 1.62 Å and 2 Hf at 2.12 to 2.26 Å", "Bader_charge_e": -1.48}]}], "structure_in_r²SCAN": {"shape": "One N lies 0.46 Å from a 3-fold site of O, with 1 O at 1.51 Å, 1 Si at 1.77 Å, 1 Ti at 2.16 Å and 1 Hf at 2.30 Å. One Ti lies on an 8-fold site of Hf, with 7 O at 1.93 to 2.47 Å and 1 N at 2.16 Å. Those two atoms are 2.16 Å apart. Of the host's other atoms, these have drawn apart: O–Hf from 2.26 to 3.18 Å.", "largest_force_eV_per_Å": 0.03, "triplet_above_the_closed_shell_at_this_structure_and_k_point_eV": 3.39, "nearest_and_most_shifted_atoms": {"columns": "atom, x, y and z (Å from the defect's middle), Bader charge (e), and initial-state shift (eV; Hf 4f, N 1s, O 1s, Si 2p and Ti 2p) from its own site in the perfect crystal, or for one of the defect's own atoms from its reference", "rows": ["N1 -0.520 -0.285 -0.905 -1.02 +4.55", "Ti2 0.520 0.286 0.905 +2.32 -0.25", "O3 0.105 -1.424 -0.138 -1.04 +2.98", "Si4 0.658 0.064 -2.173 +3.15 +0.20", "O5 0.506 2.148 0.404 -1.41 +0.77", "O6 2.506 0.123 1.243 -1.44 +0.40", "O7 -1.505 0.173 1.279 -1.44 +0.31", "O8 0.506 1.317 2.721 -1.44 +0.52", "O9 0.513 -1.117 2.637 -1.46 +0.57", "Hf10 -2.773 0.081 -0.620 +2.71 +0.28", "O11 1.877 0.210 -1.156 -1.46 -0.05", "O12 0.605 -1.116 -3.286 -1.48 +0.27", "Si13 0.508 0.070 3.775 +3.18 +0.45", "Si14 0.435 -3.002 -0.776 +3.18 +0.84", "O15 -2.769 -1.977 -0.235 -1.48 +0.23", "O16 -2.774 -1.125 -2.562 -1.48 +0.19", "O17 0.496 -4.002 0.477 -1.50 +0.66", "O18 -0.691 -3.194 4.275 -1.48 +0.42"]}, "references": {"N_O(-1)": "One N lies on a 3-fold site of O, with 1 Si at 1.64 Å and 2 Hf at 2.02 to 2.14 Å.", "Ti_Hf(0)": "One Ti lies on an 8-fold site of Hf, with 8 O at 2.04 to 2.23 Å."}, "primitive_cell_Å": ["3.2906 3.2906 2.9854", "-3.2906 -3.2906 2.9854", "3.2906 -3.2906 -2.9854"], "supercell_matrix": [[3, 1, 1], [-1, 0, 2], [-2, -3, -2]], "nearest_image_Å": 13.7}, "run_times": ["r²SCAN relaxation in VASP, with core levels and a triplet's single point, 3 runs (180 atoms): 1,528 to 1,825 s each on 16 vCPUs (AMD EPYC, Intel Xeon).", "r²SCAN relaxation of the perfect cell in VASP, with core levels (180 atoms): 632 s on 16 vCPUs (AMD EPYC).", "r²SCAN single point in VASP, and its Bader charges in critic2, 4 runs (180 atoms): 389 to 636 s each on 16 vCPUs (AMD EPYC, Intel Xeon).", "r²SCAN single points without a core hole and with each, in VASP, from a semilocal warm-up, 4 runs (180 atoms): 564 to 2,468 s each on 16 vCPUs (AMD EPYC, Intel Xeon).", "HSE06 single point without a core hole, in VASP, from a semilocal warm-up, 4 runs (180 atoms): 2,221 to 2,858 s each on 16 vCPUs (AMD EPYC, Intel Xeon).", "HSE06 single point with a core hole, in VASP, from a semilocal warm-up, 6 runs (180 atoms): 2,060 to 17,891 s each on 16 vCPUs (AMD EPYC, Intel Xeon).", "PBEsol single points without a core hole and with each, in VASP, from a semilocal warm-up, 4 runs (180 atoms): 551 to 1,859 s each on 16 vCPUs (AMD EPYC).", "PBEsol single point without a core hole, in VASP, from a semilocal warm-up (180 atoms): 259 s on 16 vCPUs (AMD EPYC)."]}